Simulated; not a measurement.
{"molecule": "FeF3", "what": "How iron trifluoride ionises, takes up an electron and breaks into ions, in the gas", "formula": "F3Fe", "about": "Each species is calculated as one molecule in vacuum, in its lowest form found. Molecules are chosen to fill series, and some have never been made.", "series": ["The ions of MF3, in the gas", "The ions of FeX3, in the gas", "The ions of FeFₙ, in the gas", "Ions by the loss of F from MF3, in the gas", "Ions by the loss of X from FeX3, in the gas", "Ions by the loss of F from FeFₙ, in the gas"], "method": {"program": "PySCF 2.15.1, with density fitting. Our own code converges most of its orbitals, by direct minimisation, moves the atoms, and does some of its sums in a faster order.", "structures": "Relaxed in ωB97X-D3(BJ) and def2-TZVP (def2-SVP on C and H past 12 atoms), with core potentials beyond Kr, and with diffuse s and p functions for an anion. Differences of its forces gave the harmonic vibrations. Hirshfeld's charges and spins rest on spherical, spin-restricted Hartree–Fock atoms in their ground configurations, with fractional fillings.", "search": "A neutral's shapes, conformers and spins were searched with the learned potential OrbMol-v2, and then with DFT. Each ion was relaxed in its likely spins, first in def2-SVP, from the neutral's structure, from forms that the potential proposed and, with up to 8 atoms, from stretched and bent ones. It's the lowest form that any start reached, even if its bonds changed. Other isomers weren't searched for, and may lie lower.", "energies": "Differences of single points on those structures, with all electrons and scalar relativity (X2C), in x2c-TZVPPall with diffuse s, p and d functions (on H, x2c-TZVPall with a diffuse s). Each electronic state is the lowest found in ωB97X-D3(BJ), and the other methods start from it. Open shells are unrestricted, and so is a singlet where that was found to lower it. The main method is ωB97M-V, whose VV10 term is added after convergence, and B2GP-PLYP is a double hybrid. Each species has the spin that is lowest in ωB97M-V, unless all three other functionals put another lower. PBE0, and r²SCAN more so, tend to spread a hole or an extra electron too widely, which makes such ions too stable. An anion counts only if it holds its electron, in ωB97M-V and at its own structure, since the energy of one that doesn't depends on the basis.", "CCSD(T)": "On BHandHLYP's determinant of the same state, in x2c-QZVPPall with diffuse s to f functions (on H, x2c-TZVPPall with diffuse s and p). The empty orbitals are cut to the natural ones with fillings over about 10⁻⁴, and MP2 adds the rest. The valence is correlated, with the outer core of groups 1 to 12 and the filled d shell of groups 13 and 14. It isn't extrapolated to a complete basis.", "shared_terms": "Every method's value includes the same spin–orbit shift, from two-component X2C with Boettger's screening, in a split-valence basis, with 30% exact and 70% non-collinear Slater exchange, whose spin part is scaled where a transition metal's spin would otherwise change. In tests that scaling itself lowered a state by up to 0.14 eV (2% of an ionisation energy), and which states had it isn't recorded. The shift can also miss much of a degenerate level's lowering, which matters most in small radicals of heavy metals. Adiabatic values and thresholds are for 0 K, with the same unscaled zero-point energies. Vertical ones have none. An affinity is positive where the anion lies below the neutral.", "neutrals_whose_search_was_refined_in_PBE0-D3(BJ)_in_dft": ["FeF3", "FeF2"]}, "checks_against_measurements": ["On 24 measured vertical ionisation energies of transition metals' compounds (d⁰ and d¹⁰ halides and oxides, metallocenes and two carbonyls), ωB97M-V is off by a mean of 0.22 eV (2.3%), which passes the limit of 5% that was set beforehand, as do its trends. It had no case like this one, so this counts as unchecked.", "On 23 measured adiabatic ionisation energies of transition metals' compounds (small oxides, carbonyls, Cp compounds and three monofluorides), ωB97M-V is off by a mean of 0.22 eV (2.9%), which passes the limit of 5% that was set beforehand, as do its trends. It had no case like this one, so this counts as unchecked.", "On 36 measured adiabatic electron affinities of transition metals' compounds (mostly oxides and carbonyls, with only two halides), ωB97M-V is off by a mean of 0.20 eV (9.8%), which passes the limit of 12% that was set beforehand, as do its trends. It had no case like this one, so this counts as unchecked.", "On 14 measured vertical detachment energies (two thirds of them of metal halides' closed-shell anions), ωB97M-V is off by a mean of 0.13 eV (2.7%), but that is too few to judge. It gave no value for 1 more. Its mean signed error is -2.0%, and its largest is 0.22 eV. Its differences between related molecules are 17% off, and 5 of the 5 that are clearly not zero have the right sign. The other methods' mean errors are PBE0-D3(BJ) 11.1% on 14, r²SCAN-D4 15.0% on 14, B2GP-PLYP-D3(BJ) 5.4% on 14, CCSD(T) 1.2% on 14.", "On 16 measured thresholds of dissociative ionisation (of halomethanes, three hydrides and three carbonyls), ωB97M-V is off by a mean of 0.25 eV (2.1%), which passes the limit of 3% that was set beforehand, as do its trends. It had no case like this one, so this counts as unchecked.", "Vertical affinities and the other thresholds have no check of their own."], "check_of_the_search": "120 of these molecules, of up to 25 atoms, were drawn at random and calculated again from other starts, with twice the search. Of 63 main-group ones, 59 kept their ionisation energies and adiabatic affinity within 0.05 eV (about 0.5% of an ionisation energy), and in 1 a value changed by over 0.2 eV or only one search found the ion. Of 57 with a transition metal, 54 kept their ionisation energies and adiabatic affinity within 0.05 eV (about 0.5% of an ionisation energy), and in none a value changed by over 0.2 eV or only one search found the ion.", "check_in_a_second_code": "Psi4 1.11 repeated ωB97M-V's single points for 56 small molecules drawn at random, from its own first guess and with no search for the electronic state. Of 99 adiabatic ionisation energies and affinities, 88 agree within 0.02 eV (about 0.2% of an ionisation energy, or 1% of an affinity), and 9 differ by over 0.1 eV. In 8 of those Psi4's total energies are the higher, as they would be if it stopped in a higher state. The median difference is 0.3 meV. ", "doubts": ["Some of these results are doubtful; see the notes after them."], "ionisation": {"vertical_ionisation_energy": {"eV": {"ωB97M-V": 13.47, "PBE0-D3(BJ)": 13.17, "r²SCAN-D4": 12.37, "B2GP-PLYP-D3(BJ)": 14.06, "CCSD(T)": 13.65}, "agreement": "They agree on its sign, and span 1.69 eV (13% of ωB97M-V's).", "of_which_eV": {"spin–orbit": 0.0}}, "adiabatic_ionisation_energy": {"eV": {"ωB97M-V": 12.77, "PBE0-D3(BJ)": 12.53, "r²SCAN-D4": 11.8, "B2GP-PLYP-D3(BJ)": 13.21, "CCSD(T)": 12.85}, "agreement": "They agree on its sign, and span 1.41 eV (11% of ωB97M-V's).", "of_which_eV": {"zero-point": 0.03, "spin–orbit": 0.0}}, "the_ion's_relaxation_from_the_neutral's_structure_in_ωB97M-V_eV": -0.73, "the_orbital_that_is_emptied_in_ωB97M-V": {"percent_on": {"F 2p": 66, "Fe 3d": 32}, "rms_radius_Å": 1.5, "without_that_electron_it_is_a": "quintet"}}, "attachment": {"vertical_electron_affinity": {"eV": {"ωB97M-V": 3.17, "PBE0-D3(BJ)": 2.95, "r²SCAN-D4": 2.74, "B2GP-PLYP-D3(BJ)": 3.16, "CCSD(T)": 3.0}, "agreement": "They agree on its sign, and span 0.43 eV (14% of ωB97M-V's).", "of_which_eV": {"spin–orbit": 0.0}}, "adiabatic_electron_affinity": {"eV": {"ωB97M-V": 3.51, "PBE0-D3(BJ)": 3.25, "r²SCAN-D4": 2.97, "B2GP-PLYP-D3(BJ)": 3.5, "CCSD(T)": 3.24}, "agreement": "They agree on its sign, and span 0.54 eV (15% of ωB97M-V's).", "of_which_eV": {"zero-point": 0.03, "spin–orbit": 0.0}}, "anion's_vertical_detachment_energy": {"eV": {"ωB97M-V": 3.92, "PBE0-D3(BJ)": 3.68, "r²SCAN-D4": 3.35, "B2GP-PLYP-D3(BJ)": 3.93, "CCSD(T)": 3.73}, "agreement": "They agree on its sign, and span 0.58 eV (15% of ωB97M-V's).", "of_which_eV": {"spin–orbit": 0.0}}, "the_ion's_relaxation_from_the_neutral's_structure_in_ωB97M-V_eV": -0.31, "the_extra_electron's_orbital_in_the_relaxed_anion_in_ωB97M-V": {"percent_on": {"Fe 3d": 83, "Fe 4s": 14}, "rms_radius_Å": 1.0, "without_that_electron_it_is_a": "sextet"}}, "breaking": {"a_threshold_is": "The least energy that an electron has to bring, for two parts at rest in their lowest forms. An ion can appear later than that, since no barrier or rate of breaking is calculated, and attachment happens only at the molecule's resonances, which aren't calculated either. A negative threshold means that the step gives out energy. To break a bond into neutrals or an ion pair, an electron usually has to excite the molecule first, which can take several eV more than the energy given. Only the breaks that are listed were calculated, and another, such as one within a ligand or the loss of H2 or HX, may need less.", "breaks": [{"parts": [{"species": "FeF2", "name": "iron difluoride", "spins": {"FeF2": "quintet", "FeF2⁺": "sextet", "FeF2⁻": "quartet"}, "in_ωB97M-V_eV": {"adiabatic ionisation energy": 10.96, "adiabatic electron affinity": 1.5}}, {"species": "F", "name": "fluorine atom", "spins": {"F": "doublet", "F⁺": "triplet", "F⁻": "singlet"}, "in_ωB97M-V_eV": {"adiabatic ionisation energy": 17.43, "adiabatic electron affinity": 3.34}}], "thresholds": [{"bond dissociation energy at 0 K": "FeF3 → FeF2 + F", "eV": {"ωB97M-V": 3.37, "PBE0-D3(BJ)": 3.44, "r²SCAN-D4": 3.94, "B2GP-PLYP-D3(BJ)": 3.36, "CCSD(T)": 3.74}, "agreement": "They agree on its sign, and span 0.58 eV (17% of ωB97M-V's).", "of_which_eV": {"zero-point": -0.06, "spin–orbit": 0.0}}, {"dissociative ionisation": "e⁻ + FeF3 → FeF2⁺ + F + 2 e⁻", "eV": {"ωB97M-V": 14.33, "PBE0-D3(BJ)": 14.19, "r²SCAN-D4": 14.32, "B2GP-PLYP-D3(BJ)": 14.33, "CCSD(T)": 14.47}, "agreement": "They agree on its sign, and span 0.28 eV (2% of ωB97M-V's).", "of_which_eV": {"zero-point": -0.05, "spin–orbit": 0.0}, "dissociation_energy_of_FeF3⁺_into_these_in_ωB97M-V_eV": 1.56}, {"dissociative ionisation": "e⁻ + FeF3 → FeF2 + F⁺ + 2 e⁻", "eV": {"ωB97M-V": 20.8, "PBE0-D3(BJ)": 20.87, "r²SCAN-D4": 21.46, "B2GP-PLYP-D3(BJ)": 20.73, "CCSD(T)": 21.06}, "agreement": "They agree on its sign, and span 0.73 eV (4% of ωB97M-V's).", "of_which_eV": {"zero-point": -0.06, "spin–orbit": 0.0}, "dissociation_energy_of_FeF3⁺_into_these_in_ωB97M-V_eV": 8.03}, {"dissociative attachment": "e⁻ + FeF3 → FeF2⁻ + F", "eV": {"ωB97M-V": 1.87, "PBE0-D3(BJ)": 2.09, "r²SCAN-D4": 2.41, "B2GP-PLYP-D3(BJ)": 2.14, "CCSD(T)": 2.38}, "agreement": "They agree on its sign, and span 0.54 eV (29% of ωB97M-V's).", "of_which_eV": {"zero-point": -0.07, "spin–orbit": -0.01}, "dissociation_energy_of_FeF3⁻_into_these_in_ωB97M-V_eV": 5.38}, {"dissociative attachment": "e⁻ + FeF3 → FeF2 + F⁻", "eV": {"ωB97M-V": 0.03, "PBE0-D3(BJ)": 0.22, "r²SCAN-D4": 0.65, "B2GP-PLYP-D3(BJ)": 0.01, "CCSD(T)": 0.39}, "agreement": "They leave its sign open, as one is within 0.05 eV of zero, and span 0.64 eV.", "of_which_eV": {"zero-point": -0.06, "spin–orbit": 0.0}, "dissociation_energy_of_FeF3⁻_into_these_in_ωB97M-V_eV": 3.54}, {"ion pair": "e⁻ + FeF3 → FeF2⁺ + F⁻ + e⁻", "eV": {"ωB97M-V": 10.99, "PBE0-D3(BJ)": 10.97, "r²SCAN-D4": 11.03, "B2GP-PLYP-D3(BJ)": 10.98, "CCSD(T)": 11.13}, "agreement": "They agree on its sign, and span 0.16 eV (1% of ωB97M-V's).", "of_which_eV": {"zero-point": -0.05, "spin–orbit": 0.0}}]}], "notes": ["In ωB97M-V the lowest dissociative ionisation here is e⁻ + FeF3 → FeF2⁺ + F + 2 e⁻, at 14.33 eV. It's the lowest in the other methods too.", "In ωB97M-V the lowest dissociative attachment here is e⁻ + FeF3 → FeF2 + F⁻, at 0.03 eV. It's the lowest in the other methods too."]}, "structures": [{"species": "FeF3", "spin": "sextet", "⟨S²⟩_in_ωB97M-V": 8.76, "in_ωB97X-D3(BJ)": {"parts": [{"part": "Fe", "count": 1, "Hirshfeld_charge_e": 0.82, "Hirshfeld_spin": 4.23}, {"part": "F", "count": 3, "distances_Å": {"Fe–F": 1.754}, "Hirshfeld_charge_e": -0.27, "Hirshfeld_spin": 0.26}], "angles_degrees": {"F–Fe–F": [120]}, "zero_point_energy_eV": 0.161, "harmonic_wavenumbers_cm⁻¹": "140 155 159 661 740 741", "atoms_Å": "Fe 0.000 0.000 0.000; F 0.353 1.048 -1.361; F 1.227 -0.307 1.214; F -1.580 -0.745 0.148"}}, {"species": "FeF3⁺", "spin": "quintet", "⟨S²⟩_in_ωB97M-V": 6.05, "spins_relaxed": ["singlet", "triplet", "quintet", "septet"], "starts_relaxed": {"by the learned potential": 44, "by DFT": 16}, "in_ωB97X-D3(BJ)": {"parts": [{"part": "Fe", "count": 1, "Hirshfeld_charge_e": 1.09, "Hirshfeld_spin": 3.33}, {"part": "F", "count": 1, "distances_Å": {"Fe–F": 1.64}, "Hirshfeld_charge_e": 0.0, "Hirshfeld_spin": 0.23}, {"part": "F", "count": 2, "distances_Å": {"Fe–F": 1.656}, "Hirshfeld_charge_e": -0.05, "Hirshfeld_spin": 0.22}], "angles_degrees": {"F–Fe–F": [106, 148]}, "zero_point_energy_eV": 0.193, "harmonic_wavenumbers_cm⁻¹": "146 206 214 760 857 931", "atoms_Å": "Fe 0.000 0.000 0.000; F 0.235 1.200 -1.092; F 1.402 -0.099 0.874; F -1.533 -0.568 -0.264"}}, {"species": "FeF3⁻", "spin": "quintet", "⟨S²⟩_in_ωB97M-V": 6.03, "spins_relaxed": ["singlet", "triplet", "quintet"], "starts_relaxed": {"by the learned potential": 30, "by DFT": 9}, "in_ωB97X-D3(BJ)": {"parts": [{"part": "Fe", "count": 1, "Hirshfeld_charge_e": 0.28, "Hirshfeld_spin": 3.65}, {"part": "F", "count": 3, "distances_Å": {"Fe–F": 1.86}, "Hirshfeld_charge_e": -0.43, "Hirshfeld_spin": 0.12}], "angles_degrees": {"F–Fe–F": [120]}, "zero_point_energy_eV": 0.128, "harmonic_wavenumbers_cm⁻¹": "139 146 170 502 550 551", "atoms_Å": "Fe 0.000 0.000 0.000; F 0.997 -1.487 -0.504; F 0.479 1.691 -0.609; F -1.476 -0.203 1.113"}}], "notes_on_the_results": {"doubts": ["ωB97M-V is 0.51 eV from CCSD(T) for e⁻ + FeF3 → FeF2⁻ + F (and over 0.35 eV for 2 more thresholds), so the main value is unsure.", "CCSD(T) is unsure, since its triples move it by 0.87 eV for the adiabatic ionisation energy (and over 0.6 eV for the vertical ionisation energy).", "In the reference determinant of CCSD(T), FeF2⁻ is a mixture of spins (⟨S²⟩ is 4.22, against 3.75 for a pure quartet), which makes CCSD(T) and B2GP-PLYP-D3(BJ) less sure.", "In the reference determinant of CCSD(T), FeF3⁺ at the neutral's structure is a mixture of spins (⟨S²⟩ is 6.58, against 6.00 for a pure quintet), which makes CCSD(T) and B2GP-PLYP-D3(BJ) less sure."]}, "run_times": ["ωB97X-D3(BJ) relaxations of a neutral species, with its vibrations, and its single points in four functionals and with spin–orbit coupling, and its ions at that structure, its Hartree–Fock orbitals and its dipole in small fields, in PySCF, 3 runs (1 to 4 atoms): 14 to 364 s each on 4 vCPUs (AMD EPYC).", "CCSD(T) in a quadruple-zeta basis, in PySCF, 6 runs (4 atoms): 288 to 550 s each on 16 vCPUs (AMD EPYC).", "search over the ions' shapes, conformers and spins, with the learned potential OrbMol-v2, 2 runs (3 to 4 atoms): 15 to 19 s each on 4 vCPUs (AMD EPYC, Intel Xeon).", "ωB97X-D3(BJ) relaxations of a cation, with its vibrations, and its single points in four functionals and with spin–orbit coupling, in PySCF, 3 runs (1 to 4 atoms): 10 to 457 s each on 4 vCPUs (AMD EPYC).", "ωB97X-D3(BJ) relaxations of an anion, with its vibrations, and its single points in four functionals and with spin–orbit coupling, in PySCF, 3 runs (1 to 4 atoms): 13 to 296 s each on 4 vCPUs (AMD EPYC, Intel Xeon).", "CCSD(T) in a quadruple-zeta basis, in PySCF, 6 runs (3 atoms): 152 to 267 s each on 8 vCPUs (AMD EPYC).", "CCSD(T) in a quadruple-zeta basis, in PySCF, 3 runs (1 atoms): 7 to 8 s each on 4 vCPUs (AMD EPYC)."]}